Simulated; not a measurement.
{"formula": "BiCoO3", "space_group": "P4mm", "property": "infrared spectrum", "method": {"name": "r²SCAN+U (U = 2.3 eV on Co), from the harmonic vibrations at Γ and the Born charges, with those charges from Berry phases, and with the electronic permittivity in HSE06", "program": "dft", "known_error": "In our tests of r²SCAN on 200 measured infrared and Raman lines of 41 crystals, half of the frequencies were within 1.6% and nine in ten within 7%, soft ones worst, but no intensity was compared with a measurement; none of those tests was on a magnet."}, "notes": ["In our tests HSE06's electronic permittivity was 5% below the measured one in MnO, and 7 to 25% below PBEsol+U's in four oxides.", "By symmetry, the optical modes are B1, seen in Raman spectra alone; and 3A1 + 4E, seen in both Raman and infrared spectra.", "Only a few kinds of bond are examined in naming a mode's motion, so it may also stretch others.", "The lines are at their harmonic, transverse frequencies. Stability away from Γ wasn't calculated. Intensities are areas, averaged over directions and for a mole of the formula as it's written. A relative one has the largest as 100, and is null where symmetry forbids the line. Brackets give the direction of the field that is absorbed. Only the main shares of the kinetic energy are given.", "r²SCAN can greatly overstate the polar distortion of a salt of Pb or Bi, and the frequencies and the static permittivity may then be well off.", "The values leave out spin–orbit coupling.", "The remaining notes are on the crystal's structure and ground state.", "In our tests on oxides, the gap in r²SCAN with a U missed measured ones by 0.5 eV on average, and was about as often too wide as too narrow.", "With spin–orbit coupling a gap in r²SCAN+U is usually too narrow, so it needn't be nearer the real one than the gap without.", "r²SCAN+U can choose the wrong magnetic order, or give one to a crystal that really has none."], "values": {"infrared_active_lines": 7, "strongest_line_cm-1": 405, "its_intensity_km_per_mol": 1705, "total_intensity_km_per_mol": 4142, "highest_polar_longitudinal_frequency_cm-1": 772, "lines": [{"frequency_cm-1": 80, "symmetry": "E (⊥ c)", "relative_intensity": 48, "raman_active": true, "kinetic_energy": "O 51%, Bi 28%, Co 21%"}, {"frequency_cm-1": 220, "symmetry": "E (⊥ c)", "relative_intensity": 8, "raman_active": true, "kinetic_energy": "O 57%, Co 38%"}, {"frequency_cm-1": 220, "symmetry": "A1 (∥ c)", "relative_intensity": 5, "raman_active": true, "kinetic_energy": "Co 49%, Bi 32%, O 20%"}, {"frequency_cm-1": 378, "symmetry": "B1", "relative_intensity": null, "raman_active": true, "kinetic_energy": "O 100%"}, {"frequency_cm-1": 405, "symmetry": "E (⊥ c)", "relative_intensity": 100, "raman_active": true, "kinetic_energy": "O 80%, Co 19%"}, {"frequency_cm-1": 439, "symmetry": "A1 (∥ c)", "relative_intensity": 47, "raman_active": true, "kinetic_energy": "O 81%, Co 17%"}, {"frequency_cm-1": 545, "symmetry": "E (⊥ c)", "relative_intensity": 7, "raman_active": true, "kinetic_energy": "O 97%", "motion": "stretches Co–O"}, {"frequency_cm-1": 715, "symmetry": "A1 (∥ c)", "relative_intensity": 29, "raman_active": true, "kinetic_energy": "O 84%, Co 16%", "motion": "stretches Co–O"}]}, "structure": {"cell": {"a": 3.723, "c": 4.76}, "sites": [["Bi", "1a", 0, 0, 0], ["Co", "1b", 0.5, 0.5, 0.4265], ["O", "1b", 0.5, 0.5, 0.7932], ["O", "2c", 0.5, 0, 0.2711]], "relaxed_in": "r²SCAN+U (U = 2.3 eV on Co)", "starting_structure": "a calculated one from the Alexandria database"}, "ground_state": {"method": "r²SCAN+U", "program": "dft", "energy_above_hull_meV_per_atom": 42, "magnetic_order": "antiferromagnetic"}, "notes_on_the_results": {"notes": ["The Born charges, as means over directions and each element's atoms, are 4.64 for Bi, 2.78 for Co and −2.47 for O. A line's dipole needn't follow from the mean Born charges, since their principal values run from −3.13 to −2.05 for O."]}, "run_times": {"this_property": ["r²SCAN+U finite-difference Γ-point phonons with their ground state (10 atoms, 108 k-points, spin-polarised): 58 s on 16 vCPUs (Intel Xeon).", "r²SCAN+U single point with Berry-phase polarisation, 11 runs (10 atoms, 6×6×6 k-mesh, spin-polarised): 29 to 64 s each on 4 vCPUs (Intel Xeon), summing to 9.4 min.", "r²SCAN+U single point with Berry-phase polarisation, 2 runs (10 atoms, 6×6×6 k-mesh, spin-polarised): 31 to 37 s each on 16 vCPUs (Intel Xeon).", "HSE06 single point (10 atoms, 36 k-points, spin-polarised): 48 s on 16 vCPUs (Intel Xeon).", "HSE06 DFPT permittivity and Born charges with their ground state (10 atoms, 36 k-points, further k-points of its own for the field's response, spin-polarised): 6.5 min on 16 vCPUs (Intel Xeon).", "Together these used 3.1 vCPU-hours."]}}